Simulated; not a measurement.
{"formula": "K3Ta(O2)4", "space_group": "I-42m", "property": "spin–orbit splittings at the band edges", "method": {"name": "r²SCAN with spin–orbit coupling", "program": "dft", "known_error": "In our tests on 11 semiconductors with no atom heavier than tellurium, r²SCAN's split-off energies were typically 5% under the measured ones (in Carrier and Wei, arXiv:cond-mat/0403409), while its gaps are usually too narrow, and its spin splittings have had only one test against measurement (Sakano et al., arXiv:1205.3005)."}, "notes": ["The bands, and so the gap, were made self-consistent with spin–orbit coupling, with no atom moved.", "Coordinates of k are in the reciprocal axes of the conventional cell.", "The remaining notes are on the crystal's structure and ground state.", "In a wide-gap oxide of Ti, V, Nb, Ta, Mo or W, the gap in r²SCAN is typically 0 to 15% below the measured edge of absorption, by our tests."], "structure": {"cell": {"a": 6.811, "c": 7.763}, "sites": [["K", "2a", 0, 0, 0], ["K", "4d", 0, 0.5, 0.25], ["Ta", "2b", 0, 0, 0.5], ["O", "8i", 0.1399, 0.1399, 0.3095], ["O", "8i", 0.2127, 0.2127, 0.4796]], "relaxed_in": "r²SCAN", "starting_structure": "a calculated one from the Materials Project"}, "values": {"r²SCAN_gap_without_the_coupling_eV": 3.95, "r²SCAN_gap_with_the_coupling_eV": 3.94, "valence_top_at": "zone-boundary point k = (0.5, 0.5, 0)", "conduction_bottom_at": "near k = (0.02, 0, 0.73)", "valence_spin_splitting_meV": 0, "valence_spin_splitting_coefficient_α_eV_Å": "under 0.05", "conduction_spin_splitting_meV": 0}, "ground_state": {"method": "r²SCAN", "program": "dft", "energy_above_hull_meV_per_atom": 122, "magnetic_order": "none"}, "notes_on_the_results": {"notes": ["Without the coupling, neither edge is a threefold level that lies clear of the other bands, so no split-off energy is given.", "Spins at the valence edge: the band's two branches lie within 1 meV of each other. Near the zone-boundary point k = (0.5, 0.5, 0) they have no splitting that is linear in k, or one with a coefficient under 0.05 eV Å.", "Spins at the conduction edge: the band's two branches lie within 1 meV of each other. The edge is a valley away from the k-points at which time reversal makes them meet, so it has no linear coefficient."]}, "run_times": {"this_property": ["r²SCAN+SOC single point with band energies (12 atoms, 75 k-points, with a search for the band edges over many further k-points): 18 s on 16 vCPUs (AMD EPYC)."]}}